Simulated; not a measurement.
{"formula": "La5Si3", "space_group": "P6_3/mcm", "property": "a calculation that gave no result", "of": {"calculation": "magnetocrystalline anisotropy", "settings": {"functional": "r2SCAN", "self-consistent": false}}, "method": {"name": "magnetocrystalline anisotropy, for the crystal as relaxed in r²SCAN", "program": "dft"}, "notes": ["The remaining notes are on the crystal's structure and ground state.", "A real form can lie above another if it is made at high pressure or temperature. DFT can also misrank two forms, as r²SCAN puts rutile above anatase, and hcp Co above bcc.", "r²SCAN can give a metal moments that are too large, or that the real one lacks, and can choose the wrong order."], "caution": "The crystal's structure or ground state is in some doubt; see the notes after the results.", "structure": {"cell": {"a": 9.05, "c": 6.808}, "sites": [["La", "4d", "1/3", "2/3", 0], ["La", "6g", 0.2611, 0, 0.25], ["Si", "6g", 0.6147, 0, 0.25]], "relaxed_in": "r²SCAN", "starting_structure": "a calculated one from the Materials Project"}, "ground_state": {"method": "r²SCAN", "program": "dft", "energy_above_hull_meV_per_atom": 31, "magnetic_order": "ferromagnetic", "kind_of_order_is_decided_in_this_method": false}, "notes_on_the_results": {"notes": ["The anisotropy is not settled, since the spins' response to spin–orbit coupling could not be solved.", "The remaining notes are on the crystal's structure and ground state.", "The crystal lies 31 meV per atom above another structure of this formula, a measured one (COD 1531377) in space group I4/mcm.", "The magnetic order is undecided, since the lowest states are too close to rank with confidence."]}, "run_times": {"this_calculation": ["r²SCAN single point with force-theorem magnetic anisotropy, stopped by an error (16 atoms, 96 k-points, spin-polarised): 56 s on 16 vCPUs (AMD EPYC)."]}}